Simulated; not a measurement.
{"formula": "BaSeO4", "space_group": "Pnma", "property": "surface energy and band edges", "of": {"face": "(1 0 0)", "termination": "O, with Ba at 0.18 Å beneath it as cut"}, "method": {"name": "r²SCAN on a slab, with HSE06 for the band edges that are marked so", "program": "dft", "known_error": "In our tests on ten faces, ionisation energies were on average 0.4 eV off in HSE06 and 0.8 in r²SCAN, and up to 1.1 and 1.7 too low (MgO), and seven faces' affinities 0.3 and 0.4 eV off on average, and up to 0.9 and 1.2; the surface energy is untested."}, "notes": ["The band edges are the crystal's own, and leave out the face's states in the gap.", "The cut breaks 23.8 Ba–O (2.70 to 3.16 Å) bonds per nm², for the two new faces together.", "The slab is bare and stoichiometric. A learned potential (PET-OMat) chose its cut and starting positions, from which r²SCAN relaxed it, with its middle held. A reconstruction may have been missed.", "The remaining notes are on the crystal's structure and ground state.", "The gap in r²SCAN is typically 20 to 30% too narrow, by our tests."], "caution": "Some of these results are doubtful; see the notes after them.", "structure": {"cell": {"a": 9.043, "b": 5.694, "c": 7.383}, "sites": [["Ba", "4c", 0.1819, 0.25, 0.1583], ["Se", "4c", 0.0649, 0.25, 0.6847], ["O", "4c", 0.2022, 0.25, 0.5388], ["O", "4c", 0.4018, 0.25, 0.911], ["O", "8d", 0.0808, 0.0158, 0.8157]], "relaxed_in": "r²SCAN", "starting_structure": "a measured one from the Crystallography Open Database", "slab": {"atoms": 72, "thickness_A": 27.1, "surface_cell": {"a": 5.69, "b": 7.38, "gamma": 90.0}}}, "values": {"surface_energy_J_per_m2": 0.59, "ionisation_energy_eV": 6.24, "electron_affinity_eV": 1.37, "ionisation_energy_hse06_eV": 7.11, "electron_affinity_hse06_eV": 0.95, "gap_at_face_eV": 4.6, "filled_surface_states_above_valence_top_eV": 0.27, "tensile_surface_stress_averaged_over_directions_N_per_m": 0.2, "outer_atoms_move_out_from_slab_middle_A": {"O": -0.46}}, "ground_state": {"method": "r²SCAN", "program": "dft", "energy_above_hull_meV_per_atom": 0, "magnetic_order": "none"}, "notes_on_the_results": {"notes": ["Relaxing moves O atoms by up to 1.1 Å, so the values are of a face that has rearranged, and may no longer end as it was cut.", "Another cut of this face, which the learned potential puts about as low or lower, wasn't calculated to the end or failed a check."]}, "run_times": {"this_property": ["The learned potential PET-OMat, first guess at the structure, which DFT may not use (24 atoms): 11 s on 4 vCPUs (AMD EPYC).", "The learned potential PET-OMat, screening and relaxations of candidate slabs, 3 runs (at most 128 atoms): from 3.7 min (1 face) to 17 min (12 faces) on 16 vCPUs (AMD EPYC), summing to 28 min.", "r²SCAN relaxation in a fixed cell, 7 runs (cell with vacuum): from 21 s (48 atoms, 6 k-points, 5 steps) to 2.4 min (96 atoms, 6 k-points, 9 steps) on 16 vCPUs (AMD EPYC), summing to 8.4 min.", "r²SCAN single point, 9 runs (cell with vacuum): from 16 s (48 atoms, 6 k-points) to 63 s (96 atoms, 6 k-points) on 16 vCPUs (AMD EPYC), summing to 5.5 min.", "r²SCAN single point, 5 runs: from 11 s (24 atoms, 36 k-points) to 49 s (48 atoms, 6 k-points, cell with vacuum) on 4 vCPUs (AMD EPYC), summing to 1.9 min.", "r²SCAN single point with band energies, 3 runs (cell with vacuum): from 79 s (72 atoms, 12 k-points, bands at 18 k-points) to 2.7 min (120 atoms, 6 k-points, bands at 14 k-points) on 16 vCPUs (AMD EPYC), summing to 6.1 min.", "r²SCAN single point with band energies, 2 runs (24 atoms, bands at 1 k-point): 14 s (18 k-points) and 17 s (24 k-points) on 4 vCPUs (AMD EPYC).", "HSE06 single point with band energies (24 atoms, 18 k-points, bands at 3 k-points): 29 s on 16 vCPUs (AMD EPYC).", "HSE06 single point (72 atoms, 2 k-points, cell with vacuum): 15 min on 32 vCPUs (AMD EPYC).", "HSE06 single point, 2 runs (48 atoms, 6 k-points, cell with vacuum): 11 to 13 min each on 16 vCPUs (AMD EPYC).", "Together these used 27 vCPU-hours.", "These runs were for 4 cuts of its faces together."]}}